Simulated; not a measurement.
{"formula": "NH4B6PO10(OH)4·H2O", "space_group": "P-1", "property": "relaxed structure and formation energy", "method": {"name": "r²SCAN+rVV10", "program": "dft", "known_error": "On molecular and organic crystals with hydrogen in our tests, none with a Hubbard U, it put 14 formation energies 0.1 eV per atom below their measured enthalpies, and made volumes 5% too small, on average. Its competing phases and elements may have used any of our builds. Put on one zero, their energies agreed within 0.13 meV per atom in nine of ten, but about one magnetic run in fifty ended in another state."}, "notes": ["The hull is built from a list of measured and predicted phases of these elements, in the same method. Most of those were relaxed by a learned potential and then loosely by DFT, which in a few left the potential's cell as it was.", "The formation energy leaves out zero-point energy, which matters with so much hydrogen, and in our tests those of compounds rich in N–H bonds lay 0.06 to 0.19 eV per atom below their measured enthalpies.", "A label such as H1 counts that element's sites, in the structure's order.", "Our list of phases has no other structure of this formula, so none was compared.", "The gap in r²SCAN+rVV10 is typically 20 to 30% too narrow, by our tests."], "values": {"formation_energy_eV_per_atom": -1.856, "energy_above_hull_meV_per_atom": 1, "cohesive_energy_eV_per_atom": 5.26, "band_gap_eV": 6.48, "gap_is_direct": true, "least_direct_gap_eV": 6.48, "density_g_per_cm3": 1.99, "volume_Å3_per_atom": 9.09, "magnetic_order": "none", "dimensions_of_bonding": 1, "is_polar": false, "nearest_neighbours_Å": {"H–O": 0.97, "N–H": 1.03, "B–O": 1.35, "P–O": 1.52}, "neighbours": {"N": "4 H (3 at 1.03 and 1 at 1.04 Å)", "H1, H2, H6 and H7": "1 N at 1.03 to 1.04 Å, facing 1 O at 1.78 to 1.95 Å (N–H···O 158 to 169°)", "H3": "1 O at 0.97 Å, facing 1 O at 2.07 Å (O–H···O 153°)", "H4, H8 and H10": "1 O at 0.97 to 0.98 Å, facing 1 O at 1.78 to 1.89 Å (O–H···O 157 to 177°)", "H5 and H9": "1 O at 0.98 to 0.99 Å, facing 1 O at 1.70 to 1.71 Å (O–H···O 175 to 176°)", "B1 and B6": "4 O at 1.44 to 1.49 Å", "B2, B3, B4 and B5": "3 O at 1.35 to 1.39 Å", "P": "4 O (1 at 1.52, 1 at 1.53 and 2 at 1.54 Å)", "O1, O4, O8, O9, O12 and O15": "2 B at 1.36 to 1.45 Å (119 to 123° apart)", "O2, O5, O10 and O14": "1 H at 0.98 to 0.99 Å and 1 B at 1.35 to 1.36 Å", "O3, O7, O11 and O13": "1 B at 1.47 to 1.49 Å and 1 P at 1.52 to 1.54 Å (B–O–P 124 to 139°)", "O6": "2 H at 0.97 Å (106° apart)"}, "lowest_mixture_of_other_formulas": [{"formula": "H3BO3", "space_group": "P3_2", "share_of_atoms": 0.424, "formation_energy_eV_per_atom": -1.633, "structure_is_from": "the Materials Project"}, {"formula": "NH4B3O5", "space_group": "C2/c", "share_of_atoms": 0.394, "formation_energy_eV_per_atom": -1.793, "structure_is_from": "the Materials Project"}, {"formula": "BPO4", "space_group": "I-4", "share_of_atoms": 0.182, "formation_energy_eV_per_atom": -2.519, "structure_is_from": "the Materials Project"}], "energy_above_that_mixture_meV_per_atom": 1}, "measured": ["Measured at 295 K: a = 8.012 Å, b = 9.267 Å, c = 10.018 Å, α = 71.03°, β = 73.98° and γ = 67.40° (Yu et al., Chemical Communications, 2022; COD 7129629). The relaxed volume is 6.2% smaller. In the measured cell, the relaxed fractional coordinates put every atom but H within 0.22 Å of its measured place, and every H within 0.38 Å. A measured place of H is often rough, above all where it was found with X-rays, which hardly see H and put it too near the atom that it is bonded to.", "Measured: volume 9.69 Å³/atom (295 K, diffraction)."], "structure": {"cell": {"a": 7.876, "b": 9.092, "c": 9.866, "alpha": 69.51, "beta": 71.36, "gamma": 68.33}, "sites": [["N", "2i", 0.1387, 0.1287, 0.3523], ["H", "2i", 0.0269, 0.105, 0.3379], ["H", "2i", 0.0898, 0.1873, 0.4351], ["H", "2i", 0.1405, 1.0163, 0.7222], ["H", "2i", 0.1442, 0.5819, 0.4884], ["H", "2i", 0.1341, 0.5858, 0.8551], ["H", "2i", 0.1966, 0.2009, 0.2557], ["H", "2i", 0.2391, 0.0209, 0.3831], ["H", "2i", 0.2865, 0.8732, 0.6588], ["H", "2i", 0.333, 0.3331, 0.0013], ["H", "2i", 0.3947, 0.36, 0.3448], ["B", "2i", 0.0483, 0.7816, 0.0385], ["B", "2i", 0.0883, 0.6615, 0.2924], ["B", "2i", 0.2222, 0.4963, 0.1186], ["B", "2i", 0.2732, 0.4326, 0.7293], ["B", "2i", 0.4446, 0.2831, 0.5445], ["B", "2i", 0.4999, 0.1599, 0.7969], ["P", "2i", 0.2632, 0.9767, 0.0082], ["O", "2i", -0.0122, 0.7804, 0.1944], ["O", "2i", 0.0606, 0.6745, 0.4312], ["O", "2i", 0.1092, 0.1335, 0.0373], ["O", "2i", 0.1309, 0.6184, 0.0166], ["O", "2i", 0.143, 0.5704, 0.759], ["O", "2i", 0.1683, 0.9578, 0.6488], ["O", "2i", 0.1911, 0.8724, 0.9602], ["O", "2i", 0.2165, 0.5221, 0.2511], ["O", "2i", 0.3053, 0.417, 0.5873], ["O", "2i", 0.3217, 0.3449, 0.0996], ["O", "2i", 0.3252, 0.878, 0.155], ["O", "2i", 0.3714, 0.3125, 0.8287], ["O", "2i", 0.4241, 0.0177, 0.8813], ["O", "2i", 0.4798, 0.2722, 0.4037], ["O", "2i", 0.4533, 0.8332, 0.3584]], "relaxed_in": "r²SCAN+rVV10", "before_relaxation": {"source": "a measured one from the Crystallography Open Database", "space_group": "P-1", "cell": {"a": 8.012, "b": 9.267, "c": 10.018, "alpha": 71.03, "beta": 73.98, "gamma": 67.4}, "sites": [["N", "2i", 0.1412, 0.1282, 0.3567], ["H", "2i", 0.0643, 0.1121, 0.3118], ["H", "2i", 0.1018, 0.1736, 0.423], ["H", "2i", 0.1398, 0.9831, 0.7116], ["H", "2i", 0.142, 0.599, 0.4954], ["H", "2i", 0.1433, 0.5846, 0.8581], ["H", "2i", 0.1779, 0.1771, 0.2902], ["H", "2i", 0.2453, 0.0471, 0.3665], ["H", "2i", 0.2737, 0.8853, 0.66], ["H", "2i", 0.3373, 0.326, 0.0164], ["H", "2i", 0.3963, 0.3536, 0.363], ["B", "2i", 0.0576, 0.7819, 0.0419], ["B", "2i", 0.0966, 0.6658, 0.292], ["B", "2i", 0.2203, 0.4975, 0.1248], ["B", "2i", 0.2728, 0.4266, 0.7373], ["B", "2i", 0.4297, 0.2748, 0.5584], ["B", "2i", 0.4888, 0.1523, 0.8038], ["P", "2i", 0.2605, 0.98, 0.0077], ["O", "2i", 0.0044, 0.7866, 0.1922], ["O", "2i", 0.0731, 0.6814, 0.4263], ["O", "2i", 0.1024, 0.1331, 0.0337], ["O", "2i", 0.1379, 0.6204, 0.0213], ["O", "2i", 0.1504, 0.5662, 0.765], ["O", "2i", 0.1731, 0.9541, 0.6446], ["O", "2i", 0.1957, 0.8688, 0.9651], ["O", "2i", 0.2133, 0.5219, 0.2566], ["O", "2i", 0.2972, 0.4111, 0.5989], ["O", "2i", 0.3109, 0.3452, 0.1098], ["O", "2i", 0.3315, 0.8944, 0.1501], ["O", "2i", 0.3681, 0.3052, 0.8358], ["O", "2i", 0.4116, 0.0179, 0.8851], ["O", "2i", 0.4614, 0.263, 0.4215], ["O", "2i", 0.4719, 0.8445, 0.3451]]}}, "notes_on_the_results": {"notes": ["DFT reaches this structure both by itself and after a learned potential has taken the relaxation's first steps. No distortion of lower symmetry was looked for, except any that an order of spins or orbitals brings, so the crystal may be unstable against one.", "Its volume ends 6% smaller than in the measured structure from which it began. The calculation leaves out thermal and zero-point expansion.", "Through their 4 O, B1 and B6 each share corners with 2 B (B–O–B 119 to 123°) and 2 P. Through their 3 O, B2 to B5 each share corners with 2 B (B–O–B 119 to 123°). Through its 4 O, P shares corners with 4 B. That count leaves out N.", "The strongest bonds, judged by their lengths, form chains and separate NH₄ and H₂O groups, and the shortest contact between those is H–O at 1.70 Å. That joins two of one kind of part, and not parts of different kinds. Between atoms other than H it is O–O at 2.68 Å.", "The formation energy is relative to N₂ molecules, H₂ molecules, α-rhombohedral B, black P (measured enthalpies usually start from red P or else from white P, which lies higher) and O₂ molecules.", "The relaxed crystal is itself among the listed phases, and the Materials Project or the COD lists a sample in its space group.", "No moments survive from a start with parallel spins.", "The band gap is direct, at Γ."]}, "run_times": {"relaxation_and_ground_state": ["The learned potential PET-MAD, first guess at the structure, which DFT may not use (66 atoms): 36 s on 4 vCPUs (AMD EPYC).", "r²SCAN+rVV10 single point, 2 runs (66 atoms, 18 k-points, spin-polarised): 17 to 27 s each on 16 vCPUs (AMD EPYC).", "r²SCAN+rVV10 relaxation, 3 runs (66 atoms): from 20 s (12 k-points, 8 steps) to 34 s (80 k-points, 2 steps) on 16 vCPUs (AMD EPYC), summing to 81 s.", "r²SCAN+rVV10 single point with band energies, 2 runs (66 atoms, 3×3×3 k-mesh): 13 s (bands at 7 k-points) and 32 s (bands at 93 k-points) on 16 vCPUs (AMD EPYC).", "Together these used 48 vCPU-minutes."]}}